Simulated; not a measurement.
{"formula": "Rb4U3NpO12", "space_group": "I4/mmm", "property": "effective masses", "method": {"name": "r²SCAN+U without spin–orbit coupling or phonons, as the bare bands' conductivity masses, averaged over each edge's carriers at 300 K", "program": "The DFT code and BoltzTraP2 26.3.1"}, "notes": ["A carrier's mass is the harmonic mean over directions.", "The distance to the next band is the least at one k-point, among the states within 0.1 eV of the edge.", "The masses are averaged over magnetic domains.", "The moments are held in their order, which a real crystal may have lost at 300 K. Another order, even of nearly the same energy, can halve or double a heavy mass.", "Values are capped at 50 mₑ. A heavier mass is only rough, and the interpolation's noise can make it far too light.", "The calculated cell is nearly 8 copies of a smaller one. That folds the bands, so the next band can be the same one, brought from another wavevector.", "These masses can depend strongly on the U, and with the same U two codes differed by a quarter in one of our tests. Real carriers in such a crystal may hop as small polarons, which are left out.", "In reality an actinide's 5f bands are much changed by spin–orbit coupling and by correlation, which are left out, so the figures for any edge that is made of them are only a rough guide.", "The remaining notes are on the crystal's structure and ground state.", "A partly filled 5f shell has several states in r²SCAN, and a calculation can end in one that is up to 0.1 eV per atom above the lowest, with another gap and another ranking of the magnetic orders. An order of the 5f electrons can distort a crystal far more here than it really does: in our tests it strained a cubic one by 3.5%.", "The ground state's moments on uranium and neptunium are the spins alone, without the orbital moments that spin–orbit coupling brings. The real moments on uranium and neptunium, and their order, may be quite different, or they may vanish.", "r²SCAN puts the filled 5f levels of neptunium too high and the empty ones too low, so the real gap may be much wider than r²SCAN's, as it was by 1.5 to 2 eV in our tests of three dioxides.", "With spin–orbit coupling a gap in r²SCAN+U is usually too narrow, so it needn't be nearer the real one than the gap without.", "r²SCAN+U can choose the wrong magnetic order, or give one to a crystal that really has none."], "caution": "Some of these results are doubtful; see the notes after them.", "values": {"electron_mass_mₑ": "over 50", "electron_masses_by_direction_mₑ": {"in the ab plane": 43, "along c": "over 50"}, "electron_density_of_states_mass_mₑ": 14, "effective_density_of_conduction_states_at_300_K_per_cm3": 1.3e+21, "distance_to_the_next_conduction_band_of_its_spin_eV": 0.15, "hole_mass_mₑ": "over 50", "hole_masses_by_direction_mₑ": {"in the ab plane": "over 50", "along c": "over 50"}, "hole_density_of_states_mass_mₑ": 18, "effective_density_of_valence_states_at_300_K_per_cm3": 1.9e+21, "distance_to_the_next_valence_band_of_its_spin_eV": 0.39}, "structure": {"cell": {"a": 8.662, "c": 8.687}, "sites": [["Rb", "8f", 0.25, 0.25, 0.25], ["U", "2a", 0, 0, 0], ["U", "4c", 0, 0.5, 0], ["Np", "2b", 0, 0, 0.5], ["O", "4d", 0, 0.5, 0.25], ["O", "4e", 0, 0, 0.2389], ["O", "8i", 0.2558, 0, 0], ["O", "8j", 0.2564, 0.5, 0]], "relaxed_in": "r²SCAN+U (U = 1 eV on uranium)", "starting_structure": "a calculated one from the Alexandria database"}, "ground_state": {"method": "r²SCAN+U", "program": "dft", "energy_above_hull_meV_per_atom": 12, "magnetic_order": "antiferromagnetic"}, "notes_on_the_results": {"notes": ["Electrons: 43.4 mₑ in the ab plane and 2000 along c, with a harmonic mean of 64. Their density-of-states mass, with all bands and valleys, is 13.9 mₑ. At the edge's own wavevector, the next band of its spin lies 0.16 eV higher. Among the states within 0.1 eV of the edge, that vertical distance falls to about 0.15 eV.", "Holes: 170 mₑ in the ab plane and 460 along c, with a harmonic mean of 220. Their density-of-states mass, with all bands and valleys, is 17.9 mₑ. At the edge's own wavevector, the next band of its spin lies 0.41 eV lower. Among the states within 0.1 eV of the edge, that vertical distance falls to about 0.39 eV.", "The gap of these bands, 1.22 eV, is well under HSE06's, 3.09, so their edges may be other states than the real ones, or have other shapes.", "The remaining notes are on the crystal's structure and ground state.", "The crystal's relaxation began in space group Im-3m with 20 atoms in the primitive cell, and didn't keep that symmetry.", "The ground state's band edges weren't searched for again with spin–orbit coupling, so its gap with that may be too wide."], "on_the_method": {"known_error": "We have no test on magnets or on bands as narrow as its electrons' and holes', whose masses depend strongly on the functional and the U, and whose real carriers often hop as small polarons."}}, "run_times": {"this_property": ["r²SCAN+U single point with band energies, 7 runs (40 atoms, 54 k-points, spin-polarised): from 2.0 min (bands at 24 k-points) to 6.4 min (bands at 160 k-points) on 16 vCPUs, summing to 25 min.", "BoltzTraP2, band interpolation and Boltzmann transport (40 atoms, 14 bands, 24 irreducible k-points): 4 s on 4 vCPUs (AMD EPYC).", "Together these used 6.7 vCPU-hours."]}}